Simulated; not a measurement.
{"title": "HF breaking the Si–N back bond of (*N)(*O)₂Si(NH₂), with H₂O as the proton's relay, on amorphous Si₂N₂O with 1.7 NH₂, 3.4 OH and 3.4 NH per nm², at site 2", "sort": "cleavage of a back bond", "process": "chemical etching, by neutral molecules or atoms in a vacuum, with no ions, light or solvent", "equation": "(*N)(*O)₂Si(NH₂) + HF(g) + H₂O(g) → (*O)₂SiF(NH₂) + *NH + H₂O(g)", "notation": "A star marks an atom that is bound to the rest of the solid, a dot a dangling bond, and (g) one molecule or atom in the gas.", "surface": "amorphous Si₂N₂O with 1.7 NH₂, 3.4 OH and 3.4 NH per nm². The values are those of this slab's site 2 alone, and a glass's other sites can differ widely, even with the same formula.", "molecules": ["HF, hydrogen fluoride", "H₂O, water"], "series": [{"series": "A molecule breaks one of a surface atom's bonds (the etchant: HF; the surface: amorphous Si₂N₂O with 1.7 NH₂, 3.4 OH and 3.4 NH per nm²; the site: 2; the bond: to *N (a back bond); the atom's end groups: (NH₂); the atom's bonds to the solid: 3)", "what_changes": "the proton's relay", "here": "H₂O"}, {"series": "A molecule breaks one of a surface atom's bonds (the etchant: HF; the proton's relay: H₂O; the surface: amorphous Si₂N₂O with 1.7 NH₂, 3.4 OH and 3.4 NH per nm²; the site: 2; the atom's end groups: (NH₂); the atom's bonds to the solid: 3; the kind of bond: one to the solid)", "what_changes": "the bond", "here": "to *N (a back bond)"}, {"series": "A molecule breaks one of a surface atom's bonds (the etchant: HF; the proton's relay: H₂O; the surface: amorphous Si₂N₂O with 1.7 NH₂, 3.4 OH and 3.4 NH per nm²; the site: 2; the bond: to *N (a back bond); the atom's bonds to the solid: 3)", "what_changes": "the atom's end groups", "here": "(NH₂)"}, {"series": "A molecule breaks one of a surface atom's bonds (the etchant: HF; the proton's relay: H₂O; the atom's end groups: (NH₂); the atom's bonds to the solid: 3; the kind of bond: one to the solid)", "what_changes": "the surface and its site, and where an atom has unlike bonds the one that breaks", "here": "amorphous Si₂N₂O with 1.7 NH₂, 3.4 OH and 3.4 NH per nm²; site 2; (*N)(*O)₂Si(NH₂); bond to *N (a back bond)"}], "method": {"slab": "The slab was cut from a glass that learned NEP potentials quenched from the melt, and that r²SCAN+rVV10 relaxed to zero stress. Its lower part is held, and the cut bonds there are capped with H. The learned PET-MAD-S 1.6 annealed both the glass and the slab's top, and r²SCAN+rVV10 then chose among several forms. For this record DFT relaxed all but the 43 held atoms of the slab's 115 (Si₃₅N₃₈H₂₄O₁₈), in a periodic cell of 10.92 by 10.79 Å at 90° (1.18 nm²) that is 25 Å high. The cell's sides and the held atoms' places were set beforehand, with our DFT code, another plane-wave PAW code.", "dft": "Plane-wave PAW DFT in VASP 6.6.1, with a cutoff of 500 eV, the Γ point alone, Gaussian smearing of 0.01 eV and a dipole correction. Each gas is one molecule in a box, at the same cutoff. The PAW datasets are VASP's F_GW_new, H_GW, N_GW_new, O_GW_new and Si, whose projectors are applied in real space on slabs. Structures were converged on r²SCAN+rVV10's own forces, to 0.03 eV/Å unless a doubt says otherwise, by our optimiser, in which a learned potential only chooses the next point. A few later relaxations took BFGS steps instead. Each energy is then a single point from a fresh start, with its total moment held at a whole number. Where a closed shell on a slab had orbitals that polarise easily, or a narrow gap, a start with opposed moments was tried too, and a triplet if that won, if the gap was narrow or, in r²SCAN+rVV10, if one atom had filled and empty levels close together. A molecule with a small gap was tried at other total moments. Other methods began from r²SCAN+rVV10's moments, and on a slab kept an open shell's total. The lowest state is given, and that search can miss a lower one. The values in HSE06-D3(BJ), rev-vdW-DF2 and RPBE are such single points on r²SCAN+rVV10's structures, and not those methods' own minima or saddles. RPBE has no dispersion term, so can put a state that dispersion binds, as it does a large adsorbed molecule, far too high. Short launches in RPBE start each run, seed its spins, and print the charges of r²SCAN+rVV10's orbitals, which they then hold still. Their energies and forces, of which VASP can warn, aren't used. HSE06's exact exchange is on VASP's coarser grid (PRECFOCK = Fast), which by an estimate puts about 1% of such cases off by 0.02 to 0.05 eV, or over 10% of a small value.", "search": "Paths were searched with the potential PET-MAD (PET-MAD-S 1.6, learned from r²SCAN without spin), with D3(BJ) added. From 1 choice of reacting atoms it relaxed 179 poses with the bonds half made, tried to climb from 26 of them to saddles, and drove the bonds from 16 other starts, and found 36 paths, repeats included. 6 of the lowest paths were then tried in DFT. The record gives one that runs downhill from the gas if there is one, and otherwise the lowest, preferring those without side reactions. Each saddle has a negative curvature in DFT, and was followed down on both sides. A lower path, or another reaction altogether, may exist. Any barrier between the gas and the path's start wasn't searched for in DFT. Beside those counts, a second search from 40 new starts, with another learned potential, offered DFT one further path. The path that is given came from it. The lowest product was also sought by a second search, from new starts. Adsorbed forms were then sought again, by 350 relaxations on PET-MAD, this time also keeping those in which a proton passes to a base. Some began on the nearby NH₂ groups, which was only tried for hydrogen halides. DFT relaxed 1 of the new forms, which gave the adsorbed complex.", "zero_point_terms": "They are harmonic, from the vibrations of 14 atoms at and around the reacting bonds, with all the others held. DFT's are from central differences of 0.03 Å, which soften the turning of an X–H, so that a free H₂'s or HF's reads up to about 200i cm⁻¹. "}, "known_errors": ["Where 17 saddles from the same search were set against experiments, mostly for small molecules on silicon and metals, r²SCAN+rVV10's energy from the gas was off by 0.38 eV on average (70% of their mean size), and too low in 16. Against seven measured activation energies of eliminations from silanes, halodisilanes and germanes in the gas, r²SCAN+rVV10 with zero-point terms was off by 0.18 eV on average (8%), and missed our mark on the changes between like reactions (0.28 eV off, or about 100% of their mean size). On those molecules ωB97M-V (7%) and CCSD(T) (5%) met our marks. The highest step of one atom's removal didn't predict the measured activation energies of eight whole etches of Si and SiO₂, and missed our mark. Three of those, all by halogens or their atoms, had a stage for which no path to a stable product was found, and the other five were off by 0.8 eV on average (about 80%). These checks, and any counts of repeated searches, are from calculations in our DFT code, another code. The quickest 26 of 28 steps that were searched afresh in both codes had the same sort of outcome, though in one a search found only a part of the path. Their r²SCAN+rVV10 barriers and other energies differed by a mean 0.018 eV (under 2%), and by at most 0.05 eV but for two reaction energies (0.13 and 0.28 eV), whose searches probably found different products. The other 2 weren't compared.", "In a random 44 steps with a whole barrier, a harder search from another seed moved that by a mean 0.04 eV (3%), and lowered no highest saddle by over 0.05 eV, but in two it found only a barrier 0.3 or 0.5 eV (5 or 48%) higher. Of eight with a partial or stray path, it lowered one by 1.05 eV (75% of those barriers' mean). Of 11 with no barrier, it gave a saddle in one. ", "Energies are electronic ones, extrapolated to no smearing, with no zero-point, thermal or entropy terms and no spin–orbit coupling. They hold for this slab and coverage, and the slab's size wasn't varied for this case.", "A lower adsorbed form may still lie nearby. "], "doubts": ["This is one patch of 1.2 nm² of one glass, whose sites differ from each other and from other patches'. Its top has tetrahedra that share an edge, which may be unusually reactive.", "Some of these results are doubtful; see the notes after them."], "reacting_bonds": {"mechanism_searched": "The reacting Si atom gains F, and the N atom from which it parts gains H. The proton goes by way of H₂O, which takes it and gives up one of its own.", "site_and_mechanism": "by a relay", "bonds_to_form": ["Si84–F116", "O118–H117", "N77–H119"], "bonds_to_break": ["F116–H117", "O118–H119", "Si84–N77"]}, "outcome": "Two saddles were found on the path.", "values": [{"quantity": "barrier", "definition": "The energy of saddle 1 less that of the adsorbed complex. It's the path's largest rise from a minimum to a later saddle. The path itself starts 0.52 eV above the latter, and no barrier between those two was calculated.", "eV": {"r²SCAN+rVV10": 1.32, "HSE06-D3(BJ)": 1.42, "rev-vdW-DF2": 1.34, "RPBE": 1.45}, "agreement": "The slab's 3 methods with dispersion span 0.10 eV, or 8% of r²SCAN+rVV10's value.", "zero_point_term_to_add_eV": {"r²SCAN+rVV10": -0.08}}, {"quantity": "saddle's energy from the gas", "definition": "The energy of saddle 1 less that of the reactants apart. It's negative where the saddle lies below the gas's level.", "eV": {"r²SCAN+rVV10": -0.4, "HSE06-D3(BJ)": -0.16, "rev-vdW-DF2": -0.3, "RPBE": 0.55}, "agreement": "The slab's 3 methods with dispersion agree on the sign, and span 0.24 eV, or 60% of r²SCAN+rVV10's value. RPBE, without dispersion, has the opposite sign to r²SCAN+rVV10.", "zero_point_term_to_add_eV": {"r²SCAN+rVV10": 0.09}}, {"quantity": "reverse barrier", "definition": "The energy of saddle 1 less that of intermediate 1. It's the largest such rise on the way back from the path's end.", "eV": {"r²SCAN+rVV10": 1.02, "HSE06-D3(BJ)": 1.03, "rev-vdW-DF2": 0.99, "RPBE": 1.04}, "agreement": "The slab's 3 methods with dispersion span 0.04 eV, or 4% of r²SCAN+rVV10's value.", "zero_point_term_to_add_eV": {"r²SCAN+rVV10": -0.14}}, {"quantity": "adsorption energy", "definition": "The energy of the adsorbed complex less that of the reactants apart. It's negative where the gas binds, before it reacts. Only places near the reacting sites were searched.", "eV": {"r²SCAN+rVV10": -1.72, "HSE06-D3(BJ)": -1.58, "rev-vdW-DF2": -1.64, "RPBE": -0.9}, "agreement": "The slab's 3 methods with dispersion agree on the sign, and span 0.14 eV, or 8% of r²SCAN+rVV10's value. RPBE, without dispersion, has the same sign as r²SCAN+rVV10.", "zero_point_term_to_add_eV": {"r²SCAN+rVV10": 0.17}}, {"quantity": "reaction energy", "definition": "The energy of the products apart less that of the reactants apart. It's negative where the step releases energy. The surface after was relaxed from this path's end, and may not be in its lowest form.", "eV": {"r²SCAN+rVV10": -0.68, "HSE06-D3(BJ)": -0.52, "rev-vdW-DF2": -0.53, "RPBE": -0.09}, "agreement": "The slab's 3 methods with dispersion agree on the sign, and span 0.16 eV, or 24% of r²SCAN+rVV10's value. RPBE, without dispersion, has the same sign as r²SCAN+rVV10.", "zero_point_term_to_add_eV": {"r²SCAN+rVV10": 0.16}}, {"quantity": "reaction energy to the lowest product found", "definition": "The same equation's energy, to the lowest product found, which another step's search on this surface had reached, and DFT relaxed again here. No path to that product was calculated. This case's series take this value. Its route or site: by a relay. In it N77 is bonded to H119, Si64 and Si72; Si84 is bonded to O74, F116, O78 and N113; F116 is bonded to Si84; H119 is bonded to N77.", "eV": {"r²SCAN+rVV10": -0.81, "HSE06-D3(BJ)": -0.68, "rev-vdW-DF2": -0.6, "RPBE": -0.12}, "agreement": "The slab's 3 methods with dispersion agree on the sign, and span 0.21 eV, or 26% of r²SCAN+rVV10's value. RPBE, without dispersion, has the same sign as r²SCAN+rVV10."}, {"quantity": "reaction energy before anything leaves", "definition": "The energy of the path's end less that of the reactants apart.", "eV": {"r²SCAN+rVV10": -1.28, "HSE06-D3(BJ)": -1.08, "rev-vdW-DF2": -1.09, "RPBE": -0.3}, "agreement": "The slab's 3 methods with dispersion agree on the sign, and span 0.20 eV, or 16% of r²SCAN+rVV10's value. RPBE, without dispersion, has the same sign as r²SCAN+rVV10.", "zero_point_term_to_add_eV": {"r²SCAN+rVV10": 0.26}}, {"quantity": "desorption energy of what leaves", "definition": "The energy of the products apart less that of the path's end. It includes the surface's relaxation afterwards, and no barrier to it was searched for.", "eV": {"r²SCAN+rVV10": 0.6, "HSE06-D3(BJ)": 0.55, "rev-vdW-DF2": 0.55, "RPBE": 0.21}, "agreement": "The slab's 3 methods with dispersion agree on the sign, and span 0.05 eV, or 8% of r²SCAN+rVV10's value. RPBE, without dispersion, has the same sign as r²SCAN+rVV10.", "zero_point_term_to_add_eV": {"r²SCAN+rVV10": -0.1}}], "rate_constants": {"about": "log₁₀ of rates in s⁻¹ over one saddle at one site, by harmonic transition-state theory. Each takes its method's energies, and r²SCAN+rVV10's quantum vibrations of the atoms that the zero-point terms cover, with those under 50 cm⁻¹ raised to that. The spread is that of the methods with dispersion. It isn't the whole error, since tunnelling, other paths, anharmonic motion and the other atoms' entropy are left out. None is given where a barrier is too low for the theory, or from a molecule that the method binds by under 3kT. They haven't been checked against measurements, and aren't rates of growth or etching.", "tables": [{"of": "From the adsorbed complex over saddle 1. The molecule can desorb instead, so this doesn't rank gases by how readily they react.", "rates": [{"celsius": 25, "log10_per_second": {"r²SCAN+rVV10": -8.9, "HSE06-D3(BJ)": -10.5, "rev-vdW-DF2": -9.1, "RPBE": -11.0}, "spread_in_decades": 1.6}, {"celsius": 250, "log10_per_second": {"r²SCAN+rVV10": 0.1, "HSE06-D3(BJ)": -0.8, "rev-vdW-DF2": 0.0, "RPBE": -1.1}, "spread_in_decades": 0.9}, {"celsius": 600, "log10_per_second": {"r²SCAN+rVV10": 4.9, "HSE06-D3(BJ)": 4.3, "rev-vdW-DF2": 4.8, "RPBE": 4.1}, "spread_in_decades": 0.6}]}, {"of": "Backwards from intermediate 1 over saddle 1. The molecule can desorb instead, so this doesn't rank gases by how readily they react.", "rates": [{"celsius": 25, "log10_per_second": {"r²SCAN+rVV10": -2.3, "HSE06-D3(BJ)": -2.4, "rev-vdW-DF2": -1.7, "RPBE": -2.6}, "spread_in_decades": 0.7}, {"celsius": 250, "log10_per_second": {"r²SCAN+rVV10": 4.1, "HSE06-D3(BJ)": 4.0, "rev-vdW-DF2": 4.4, "RPBE": 3.9}, "spread_in_decades": 0.4}, {"celsius": 600, "log10_per_second": {"r²SCAN+rVV10": 7.4, "HSE06-D3(BJ)": 7.4, "rev-vdW-DF2": 7.6, "RPBE": 7.3}, "spread_in_decades": 0.2}]}]}, "notes": ["Where two minima follow each other on the path, the saddle between them wasn't located. They can differ in conformation or in bonding.", "Si84–N77 parted between intermediate 2 and the path's end, along a rough scan that rose by 0.01 eV at most and stayed below the highest saddle."], "states": {"about": "All of these are r²SCAN+rVV10's, unless a key names another method. An atom's number is its place in the cell, and a bonded neighbour is any atom within about 1.3 times the sum of the covalent radii, which at a saddle can be a mere contact. Energies count from the surface before the step, with any arriving gas far away. An imaginary wavenumber is from DFT's curvature along a direction that the optimiser's model gave, so its size is roughly a lower limit. Stiff vibrations are the harmonic ones above 1300 cm⁻¹, of the atoms around the reacting bonds alone. A slab's gap and edges are those of the whole thin slab at its k-points, surface states and underside included, so they aren't the material's own. Where a molecule has no bound empty level, its LUMO is a state of its box. The dipole is the whole cell's, and is positive where its positive end is on top. Bader's charges are from VASP's smooth valence density, in basins that critic2 found, and in tests lay up to 0.23 e from those of our DFT code (about 6% of Si's, and 10% of H's). ", "in_order": [{"state": "the surface before the step", "is": "a minimum", "lengths_Å": {"Si84–N77": 1.72}, "stiff_vibrations_per_cm": [1572, 3529, 3615], "bonded_neighbours_Å": {"N77": "Si84 1.72, Si64 1.74, Si72 1.78", "Si84": "O74 1.63, O78 1.64, N113 1.71, N77 1.72"}, "bader_charges_e": {"N77": -2.32, "Si84": 3.19}, "gap_eV": {"r²SCAN+rVV10": 4.44, "HSE06-D3(BJ)": 5.19}, "band_edges_from_the_vacuum_eV": {"r²SCAN+rVV10": {"highest_filled": -5.58, "lowest_empty": -1.14}, "HSE06-D3(BJ)": {"highest_filled": -6.25, "lowest_empty": -1.06}}, "dipole_e_Å": -0.11}, {"state": "the first arriving gas", "is": "a molecule of HF", "lengths_Å": {"F116–H117": 0.92}, "stiff_vibrations_per_cm": [4055], "bonded_neighbours_Å": {"F116": "H117 0.92", "H117": "F116 0.92"}, "bader_charges_e": {"F116": -0.77, "H117": 0.77}, "homo_lumo_gap_eV": {"r²SCAN+rVV10": 9.72, "HSE06-D3(BJ)": 10.73}}, {"state": "the second arriving gas", "is": "a molecule of H₂O", "lengths_Å": {"O118–H119": 0.96}, "stiff_vibrations_per_cm": [1629, 3778, 3882], "bonded_neighbours_Å": {"O118": "H119 0.96, H120 0.96", "H119": "O118 0.96"}, "bader_charges_e": {"O118": -1.25, "H119": 0.62}, "homo_lumo_gap_eV": {"r²SCAN+rVV10": 7.19, "HSE06-D3(BJ)": 7.95}}, {"state": "the adsorbed complex", "is": "a minimum off the path, the lowest that was found with the gas whole, which may lie at another site", "energy_eV": -1.72, "lengths_Å": {"O118–H117": 3.26, "F116–H117": 1.05, "O118–H119": 0.96, "H117–N113": 1.44, "F116–H110": 1.7}, "stiff_vibrations_per_cm": [1345, 1553, 1660, 1862, 3301, 3415, 3535, 3813], "bonded_neighbours_Å": {"H110": "O109 0.98", "N113": "H114 1.02, H115 1.02, Si84 1.75", "F116": "H117 1.05", "H117": "F116 1.05", "O118": "H119 0.96, H120 0.99", "H119": "O118 0.96"}, "bader_charges_e": {"H110": 0.72, "N113": -1.63, "F116": -0.8, "H117": 0.69, "O118": -1.31, "H119": 0.62, "sum over the atoms from the gas": -0.14}, "gap_eV": {"r²SCAN+rVV10": 4.47, "HSE06-D3(BJ)": 5.26}, "dipole_e_Å": -0.15}, {"state": "the path's start", "is": "a minimum", "energy_eV": -1.21, "lengths_Å": {"Si84–F116": 3.83, "O118–H117": 1.49, "N77–H119": 2.91, "F116–H117": 0.99, "O118–H119": 0.99, "Si84–N77": 1.72}}, {"state": "saddle 1", "is": "a saddle", "energy_eV": -0.4, "lengths_Å": {"Si84–F116": 3.11, "O118–H117": 1.29, "N77–H119": 1.15, "F116–H117": 1.08, "O118–H119": 1.45, "Si84–N77": 1.81}, "angles_deg": {"H117–F116–Si84": 77, "N77–Si84–F116": 70, "F116–H117–O118": 170, "H119–O118–H117": 87, "O118–H119–N77": 164, "Si84–N77–H119": 102}, "imaginary_wavenumber_per_cm": 390, "bonded_neighbours_Å": {"N77": "H119 1.15, Si64 1.79, Si84 1.81, Si72 1.86", "Si84": "O74 1.61, O78 1.63, N113 1.69, N77 1.81", "F116": "H117 1.08", "H117": "F116 1.08", "O118": "H120 0.97", "H119": "N77 1.15"}, "bader_charges_e": {"N77": -2.17, "Si84": 3.17, "F116": -0.82, "H117": 0.7, "O118": -1.29, "H119": 0.55}, "gap_eV": {"r²SCAN+rVV10": 4.46, "HSE06-D3(BJ)": 5.25}, "dipole_e_Å": -0.49}, {"state": "intermediate 1", "is": "a minimum", "energy_eV": -1.42, "lengths_Å": {"Si84–F116": 2.95, "O118–H117": 0.98, "N77–H119": 1.04, "F116–H117": 2.9, "O118–H119": 3.39, "Si84–N77": 1.78}, "stiff_vibrations_per_cm": [1564, 1671, 3094, 3474, 3515, 3604, 3777], "bonded_neighbours_Å": {"N77": "H119 1.04, Si84 1.78, Si64 1.78, Si72 1.95", "Si84": "O74 1.61, O78 1.62, N113 1.70, N77 1.78", "F116": "Si72 1.70", "H117": "O118 0.98", "O118": "H120 0.97, H117 0.98", "H119": "N77 1.04"}, "bader_charges_e": {"N77": -2.09, "Si84": 3.19, "F116": -0.88, "H117": 0.65, "O118": -1.3, "H119": 0.52}, "gap_eV": {"r²SCAN+rVV10": 4.32, "HSE06-D3(BJ)": 5.07}, "dipole_e_Å": -0.1, "other_bonds_since_the_reactants": "Si72–F116 formed"}, {"state": "saddle 2", "is": "a saddle", "energy_eV": -0.65, "lengths_Å": {"Si84–F116": 2.17, "O118–H117": 1.0, "N77–H119": 1.04, "F116–H117": 1.65, "O118–H119": 2.65, "Si84–N77": 1.82}, "angles_deg": {"H117–F116–Si84": 112, "N77–Si84–F116": 73, "F116–H117–O118": 172, "H119–O118–H117": 61, "O118–H119–N77": 132, "Si84–N77–H119": 102}, "stiff_vibrations_per_cm": [1559, 1673, 3095, 3151, 3519, 3645, 3803], "bonded_neighbours_Å": {"N77": "H119 1.04, Si64 1.78, Si84 1.82, Si72 1.86", "Si84": "O74 1.63, O78 1.70, N113 1.69, N77 1.82, F116 2.17", "F116": "Si84 2.17", "H117": "O118 1.00", "O118": "H120 0.96, H117 1.00", "H119": "N77 1.04"}, "bader_charges_e": {"N77": -2.09, "Si84": 3.18, "F116": -0.84, "H117": 0.69, "O118": -1.31, "H119": 0.52}, "gap_eV": {"r²SCAN+rVV10": 4.46, "HSE06-D3(BJ)": 5.26}, "dipole_e_Å": -0.3}, {"state": "intermediate 2", "is": "a minimum", "energy_eV": -0.75, "lengths_Å": {"Si84–F116": 1.79, "O118–H117": 0.98, "N77–H119": 1.04, "F116–H117": 1.85, "O118–H119": 2.63, "Si84–N77": 1.9}}, {"state": "the path's end", "is": "a minimum", "energy_eV": -1.28, "lengths_Å": {"Si84–F116": 1.62, "O118–H117": 0.96, "N77–H119": 1.01, "F116–H117": 2.35, "O118–H119": 2.73, "Si84–N77": 2.67}, "stiff_vibrations_per_cm": [1601, 1648, 3373, 3465, 3515, 3543, 3791], "bonded_neighbours_Å": {"N77": "H119 1.01, Si64 1.72, Si72 1.75", "Si84": "O74 1.62, O78 1.63, F116 1.62, N113 1.74", "F116": "Si84 1.62", "H117": "O118 0.96", "O118": "H117 0.96, H120 0.98", "H119": "N77 1.01"}, "bader_charges_e": {"N77": -2.02, "Si84": 3.22, "F116": -0.87, "H117": 0.65, "O118": -1.29, "H119": 0.5}, "gap_eV": {"r²SCAN+rVV10": 4.44, "HSE06-D3(BJ)": 5.25}, "dipole_e_Å": -0.21}, {"state": "the surface after the step", "is": "a minimum", "lengths_Å": {"Si84–F116": 1.61, "N77–H119": 1.01, "Si84–N77": 2.65}, "stiff_vibrations_per_cm": [1601, 3380, 3513, 3550], "bonded_neighbours_Å": {"N77": "H119 1.01, Si64 1.72, Si72 1.75", "Si84": "F116 1.61, O74 1.62, O78 1.63, N113 1.75", "F116": "Si84 1.61", "H119": "N77 1.01"}, "bader_charges_e": {"N77": -2.02, "Si84": 3.22, "F116": -0.86, "H119": 0.5}, "gap_eV": {"r²SCAN+rVV10": 4.43, "HSE06-D3(BJ)": 5.21}, "band_edges_from_the_vacuum_eV": {"r²SCAN+rVV10": {"highest_filled": -5.55, "lowest_empty": -1.13}, "HSE06-D3(BJ)": {"highest_filled": -6.21, "lowest_empty": -1.0}}, "dipole_e_Å": -0.08}, {"state": "the leaving gas", "is": "a molecule of H₂O", "lengths_Å": {"O118–H117": 0.96}, "stiff_vibrations_per_cm": [1636, 3782, 3886], "bonded_neighbours_Å": {"H117": "O118 0.96", "O118": "H117 0.96, H120 0.96"}, "bader_charges_e": {"H117": 0.62, "O118": -1.24}, "homo_lumo_gap_eV": {"r²SCAN+rVV10": 7.19, "HSE06-D3(BJ)": 7.95}}]}, "structures": {"about": "Positions in Å of the reacting groups and the atoms that hold them, with the vacuum along +z. The minima and saddles are r²SCAN+rVV10's. The slab is periodic in its plane, so two bonded atoms may be printed a cell apart.", "the path's start": "Si64 3.68 3.38 13.59; Si72 3.25 1.13 14.39; O74 6.60 1.00 14.71; N77 4.37 2.43 14.87; O78 6.80 3.71 14.77; Si84 6.03 2.39 15.34; N113 6.21 2.35 17.05; F116 5.93 -0.60 17.74; H117 5.05 -0.14 17.76; O118 3.98 0.88 17.89; H119 4.56 1.65 17.66; H120 3.20 0.95 17.32", "saddle 1": "Si64 3.70 3.37 13.70; Si72 3.24 1.04 14.38; O74 6.62 1.00 14.60; N77 4.37 2.36 15.03; O78 6.78 3.71 14.76; Si84 6.15 2.34 15.37; N113 6.60 2.26 16.99; F116 4.70 0.10 16.98; H117 4.19 1.00 17.30; O118 3.56 2.11 17.46; H119 3.92 2.41 16.09; H120 2.65 1.78 17.46", "saddle 2": "Si64 3.64 3.44 13.54; Si72 3.26 1.12 14.47; O74 6.61 1.03 14.66; N77 4.36 2.56 14.91; O78 6.81 3.64 14.84; Si84 6.05 2.29 15.53; N113 6.53 2.52 17.13; F116 4.77 0.83 16.49; H117 3.70 1.53 17.52; O118 3.04 2.06 18.05; H119 3.90 3.01 15.73; H120 2.24 1.53 18.05", "the path's end": "Si64 3.63 3.37 13.57; Si72 3.22 1.11 14.34; O74 6.69 0.97 14.77; N77 4.29 2.40 14.84; O78 6.89 3.73 15.07; Si84 6.80 2.25 15.75; N113 8.23 2.13 16.73; F116 5.71 2.15 16.95; H117 3.65 1.76 18.00; O118 2.71 1.96 17.92; H119 4.18 2.79 15.77; H120 2.39 1.39 17.19"}, "notes_on_the_results": {"doubts": ["The path's start lies 0.52 eV above the adsorbed complex. No path up to it was converged, so a higher saddle may lie there."]}, "run_times": ["search for the lowest product with the learned potential PET-MAD and D3(BJ), 2 runs (117 to 120 atoms): 451 to 554 s each on 16 vCPUs (AMD EPYC, Intel Xeon).", "search for the step's paths with the learned potential PET-MAD and D3(BJ) (120 atoms): 6,530 s on 16 vCPUs (AMD EPYC).", "starts for a second search with the learned potential PET-MAD and D3(BJ) (120 atoms): 602 s on 8 vCPUs (AMD EPYC).", "searches for saddles and their ends with a learned potential, and not DFT (120 atoms): 138 s on one shared H100.", "single points on a second search's paths with the learned potential PET-MAD and D3(BJ) (120 atoms): 139 s on 4 vCPUs (Intel Xeon).", "r²SCAN+rVV10 relaxation in VASP, with the learned potential PET-MAD choosing the steps, 15 runs (115 to 120 atoms): 245 to 517 s each on 32 vCPUs (AMD EPYC, Intel Xeon).", "r²SCAN+rVV10 single point in VASP, after a rough start in RPBE, 21 runs (115 to 120 atoms): 168 to 562 s each on 32 vCPUs (AMD EPYC, Intel Xeon).", "r²SCAN+rVV10 relaxation of a molecule in VASP, with the learned potential PET-MAD choosing the steps, 3 runs (2 to 3 atoms): 79 to 112 s each on 8 vCPUs (AMD EPYC, Intel Xeon).", "r²SCAN+rVV10 single point of a molecule in VASP, after a rough start in RPBE, 3 runs (2 to 3 atoms): 91 to 101 s each on 8 vCPUs (AMD EPYC, Intel Xeon).", "r²SCAN+rVV10 search for saddles and their ends in VASP, with the learned potential PET-MAD choosing the steps (120 atoms): 9,410 s on 32 vCPUs (AMD EPYC).", "first guesses at the step's saddles with the learned potential PET-MAD and D3(BJ) (117 atoms): 375 s on 16 vCPUs (AMD EPYC).", "relaxations with a learned potential, and not DFT (117 atoms): 68 s on one shared H100.", "checks of the proposed structures with the learned potential PET-MAD and D3(BJ) (117 atoms): 26 s on 8 vCPUs (AMD EPYC).", "r²SCAN+rVV10 relaxation in VASP, by BFGS steps (117 atoms): 690 s on 32 vCPUs (AMD EPYC).", "rev-vdW-DF2 single point in VASP, after a rough start in RPBE, 9 runs (115 to 120 atoms): 116 to 239 s each on 16 vCPUs (AMD EPYC, Intel Xeon).", "RPBE single point in VASP, after a rough start in RPBE, 9 runs (115 to 120 atoms): 108 to 222 s each on 16 vCPUs (AMD EPYC, Intel Xeon).", "HSE06-D3(BJ) single point in VASP, after a rough start in RPBE, 9 runs (115 to 120 atoms): 226 to 500 s each on 32 vCPUs (AMD EPYC, Intel Xeon).", "rev-vdW-DF2 single point of a molecule in VASP, after a rough start in RPBE, 3 runs (2 to 3 atoms): 24 to 38 s each on 8 vCPUs (AMD EPYC, Intel Xeon).", "RPBE single point of a molecule in VASP, after a rough start in RPBE, 3 runs (2 to 3 atoms): 15 to 20 s each on 8 vCPUs (AMD EPYC, Intel Xeon).", "HSE06-D3(BJ) single point of a molecule in VASP, after a rough start in RPBE, 3 runs (2 to 3 atoms): 20 to 30 s each on 8 vCPUs (AMD EPYC, Intel Xeon).", "r²SCAN+rVV10 force constants by finite differences in VASP, 8 runs (115 to 120 atoms): 3,118 to 7,016 s each on 32 vCPUs (AMD EPYC).", "r²SCAN+rVV10 force constants by finite differences in VASP, 3 runs (2 to 3 atoms): 263 to 425 s each on 8 vCPUs (AMD EPYC, Intel Xeon).", "search for adsorbed complexes with the learned potential PET-MAD and D3(BJ), 3 runs (120 atoms): 878 to 1,169 s each on 16 vCPUs (AMD EPYC)."]}